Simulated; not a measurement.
{"formula": "Mg2Ge3O8", "space_group": "C2/m", "property": "dielectric response", "method": {"name": "r²SCAN perturbation theory, at 0 K", "program": "dft", "known_error": "In our tests against measurements, in r²SCAN, electronic permittivities of main-group and closed-shell compounds were typically 4% too high (65 crystals), and static ones under 20 were 4% off (85, mostly measured at room temperature)."}, "notes": ["The indices and the reflectance, at normal incidence, hold well below the gap and above the vibrations, and the polarisability is by Clausius and Mossotti's relation. A single permittivity is a mean over directions, and the single index and the reflectance follow from the mean electronic permittivity. The principal indices are listed lowest first, and the birefringence is their spread.", "Tensors have x along a and y in the plane of a and b, and a Born tensor is that of the atom at its site's listed position, with a row for each direction of the field. An element's sites are numbered in the structure's order.", "The listed frequencies are harmonic, at Γ and transverse, with each degenerate set given once. Stability away from Γ wasn't calculated.", "The remaining notes are on the crystal's structure and ground state.", "The gap in r²SCAN is typically 20 to 30% too narrow, by our tests."], "values": {"static_permittivity": 9.33, "electronic_permittivity": 3.28, "ionic_permittivity": 6.04, "refractive_index": 1.81, "principal_refractive_indices": [1.717, 1.856, 1.86], "birefringence": 0.143, "reflectance_below_the_gap": 0.083, "electronic_polarisability_Å3_per_formula_unit": 13.9, "static_permittivity_tensor": [[7.56, 0, 0.27], [0, 9.66, 0], [0.27, 0, 10.8]], "electronic_permittivity_tensor": [[2.97, 0, -0.1], [0, 3.44, 0], [-0.1, 0, 3.44]], "born_charges_e": [{"site": "Mg", "mean": 2.2, "tensor": [[2.55, 0, 0.13], [0, 2.01, 0], [0.2, 0, 2.02]]}, {"site": "Ge1", "mean": 3.58, "tensor": [[2.88, 0, -0.84], [0, 3.59, 0], [-0.83, 0, 4.28]]}, {"site": "Ge2", "mean": 3.62, "tensor": [[2.45, 0, -0.03], [0, 4.46, 0], [-0.08, 0, 3.95]]}, {"site": "O1", "mean": -1.94, "tensor": [[-1.4, 0, 0.13], [0, -2.12, 0], [0.26, 0, -2.29]]}, {"site": "O2", "mean": -1.84, "tensor": [[-1.65, 0, 0.36], [0, -2.34, 0], [0.29, 0, -1.54]]}, {"site": "O3", "mean": -1.91, "tensor": [[-1.69, -0.23, -0.09], [-0.27, -1.91, 0.17], [-0.13, 0.11, -2.15]]}], "infrared_active_frequencies_cm-1": [205, 218, 261, 281, 314, 370, 393, 394, 438, 447, 457, 490, 561, 572, 606, 650, 657, 700], "permittivity_that_each_adds": [0.06, 0.01, 0.56, 0.05, 0.87, 0.59, 0.87, 0.15, 1.79, 0.25, 0.16, 0.03, 0.36, 0.01, 0.05, 0.03, 0.17, 0.04], "other_optical_frequencies_cm-1": [176, 231, 234, 300, 326, 333, 388, 391, 403, 448, 449, 519, 553, 572, 643, 653, 699, 770], "highest_polar_longitudinal_frequency_cm-1": 782}, "structure": {"cell": {"a": 9.912, "b": 5.691, "c": 4.882, "beta": 102.67}, "sites": [["Mg", "4i", 0.2874, 0, 0.8953], ["Ge", "2a", 0, 0, 0], ["Ge", "4h", 0, 0.2603, 0.5], ["O", "4i", 0.0999, 0, 0.3728], ["O", "4i", 0.3946, 0, 0.5992], ["O", "8j", 0.1135, 0.2262, 0.8697]], "relaxed_in": "r²SCAN", "starting_structure": "a calculated one from the Alexandria database"}, "ground_state": {"method": "r²SCAN", "program": "dft", "energy_above_hull_meV_per_atom": 37, "magnetic_order": "none"}, "notes_on_the_results": {"notes": ["Of the 6.04 that the ions add to the mean permittivity, 1.79 comes from the vibration at 438 cm⁻¹ (kinetic energy 71% O and 26% Ge), 0.87 from that at 393 cm⁻¹ (56% O and 39% Ge) and 0.87 from that at 314 cm⁻¹ (50% O, 36% Mg and 15% Ge). The lowest vibration that adds 0.1 or more is at 261 cm⁻¹ (73% Mg and 20% Ge), and adds 0.56. The polar vibrations' mean frequency, weighted by what each adds and taken over inverse squares, is 378 cm⁻¹.", "The lowest optical vibration's kinetic energy is 87% Ge, and the highest one's 96% O.", "The structure's symmetry forbids piezoelectricity."]}, "run_times": {"this_property": ["r²SCAN DFPT Γ-point phonons, permittivity and Born charges with their ground state (13 atoms, 64 k-points, 64-point k-mesh for the density and further k-points of its own for the field's response): 82 s on 4 vCPUs (Intel Xeon Platinum 8259CL)."]}}